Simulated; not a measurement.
{"material": "amorphous SrTiO₃", "defect": "interstitial F", "method": "These results are calculated by density functional theory, in the hybrid HSE06 unless a key names another functional. The film is modelled by 6 periodic cells, with no surface, which were chosen from 8 for a low energy and a wide gap. First the learned potential PET-MAD-S 1.6 quenched them from the melt at about 60 K/ps, with springs to keep hot anions from pairing. r²SCAN then aged each by keeping whichever of over 100 local disturbances lowered it, and r²SCAN+rVV10 relaxed it to zero stress. Plain r²SCAN then relaxed its atoms once more. Each site is a random hollow of a cell. The film only relaxes about the defect, and isn't melted or annealed with it, so an impurity that was there during growth may be bonded otherwise. The search can move the defect by a bond or more, and to another place at each charge. Our plane-wave PAW DFT code relaxed each charge at fixed volume and spin, first in r²SCAN (500 eV) from distorted starts and from the neighbouring charges' structures, and then in HSE06 (450 eV) from the best of those, at Γ. Spin–orbit coupling and zero-point motion are left out. Charged cells have Kumagai and Oba's correction, and vertical levels that of Gake et al., both in our own code, with the film's dielectric constants from perturbation theory in r²SCAN, at Γ in one to three of its cells.", "known_error": "In our tests, mostly on vacancies, H and main-group guests in oxides and nitrides, a site's thermodynamic level in HSE06 moved by 0.05 eV in VASP at the same structures (root mean square), by 0.2 in a cell four times as large, and by 0.2 with 60% more starts, which moved a mean of six sites by 0.1. Most hardly moved, and a few by 1 eV or more. Those starts moved HSE06's vertical levels by 0.4 eV, and formation energies in both HSE06 and r²SCAN by 0.2, apart from two sites in Si₃N₄. Where we compared them, HSE06's gaps of such cells lay from about 1.5 eV under measured ones (SiO₂ and AlN) to about 1 over (Nb₂O₅), so whether a level near an edge is in a real film's gap isn't settled.", "check_against_measurements": "In HSE06, eleven vertical levels in amorphous oxides were 0.9 eV from measured absorption, photoemission and detrapping energies (root mean square), which misses our bar of 0.6, though an absorption also has the attraction that these leave out. The error in a change was 1.2 eV, against 2.1 for predicting none. HSE06's thermodynamic levels in two silicate glasses failed against redox potentials in melts: under 80% of pairs were in order, and changes were worse than predicting none. A melt compensates each charge and these cells don't, and the errors follow the defect's charge, by about 1 eV for each unit.", "definitions": "A level is the Fermi level at which two relaxed charges are equal in energy, whatever barrier lies between them. A vertical level keeps the atoms of its first charge, and has no attraction between electron and hole. Each method's edges are its own highest filled and lowest empty levels of the same cell with nothing added. They can be tail states, and they and the film's own traps can lie on the miscoordinated atoms that a fast quench leaves. U is the level at which a charge gains an electron less that at which it loses one. It is given only at sites where every carrier is on or beside the defect, so its mean needn't be the difference of the mean levels. A carrier counts as spread if under about half of it lies in a sphere of 15 atoms' volume. So small a cell can't hold a shallow, hydrogen-like state. A state with no unpaired electron is spin-restricted. Each method has its own state of each charge, which is the lowest that it found, except that one with a spread carrier has to be 0.7 eV lower to count, and one with a carrier trapped elsewhere 0.5 eV. Charges that weren't tried can be lower, as the film itself can trap further carriers. A bond is any contact within 0.45 Å of the covalent radii's sum that no third atom bridges at over 80°. Formation energies have the Fermi level at the method's own valence edge, and exchange atoms with F₂ molecules. They leave out what the glass itself gained, where undoing the defect shows a gain.", "charges_tried": ["0", "−1"], "sites": 6, "levels": [{"charges": "0/−1", "above_valence_edge_in_hse06_ev": {"mean": 1.09, "standard_deviation": 0.23, "sites": 6}, "below_conduction_edge_in_hse06_ev": {"mean": 3.72, "standard_deviation": 0.25, "sites": 6}, "above_valence_edge_by_site_in_hse06_ev": [1.17, 0.89, 1.22, 1.06, 1.41, 0.76], "above_valence_edge_where_all_carriers_are_on_or_beside_the_defect_in_hse06_ev": {"mean": 1.06, "standard_deviation": 0.25, "sites": 5}, "above_valence_edge_in_r2scan_ev": {"mean": 0.39, "standard_deviation": 0.27, "sites": 6}, "notes_on_hse06": ["At 5 of the 6 sites the spin changes on the atoms beside the F, and hardly on the F itself.", "At 1 of the 6 sites a carrier lies mainly on the film's atoms beyond the defect's first neighbours at charge 0, in a trap that the film has anyway or that the defect made."]}], "vertical_levels": [{"from_charge": "0", "to_charge": "−1", "above_valence_edge_in_hse06_ev": {"mean": 3.01, "standard_deviation": 0.22, "sites": 5}, "below_conduction_edge_in_hse06_ev": {"mean": 1.83, "standard_deviation": 0.2, "sites": 5}, "above_valence_edge_by_site_in_hse06_ev": [3.22, 2.92, null, 2.88, 3.26, 2.77], "notes_on_hse06": ["At 1 of the 6 sites there is no value, as a carrier lay away from the defect, the orbital nearest the gap wasn't the defect's, the changed state wasn't found on it, or a calculation failed. The mean leaves such sites out."]}], "states_in_hse06": [{"charge": "0", "sites_by_where_its_carriers_lie": {"on or beside the defect": 5, "some trapped elsewhere in the film": 1}, "sites_where_it_is_the_lowest_of_the_charges_tried_somewhere_in_the_gap": 6, "sites_by_unpaired_electrons": {"1": 6}, "sites_by_element_with_most_spin": {"O": 6}, "the_guests_spin_and_bonds_are_of": "the 5 of these sites with no carrier elsewhere", "spin_on_the_added_F_where_the_state_has_unpaired_electrons": {"mean": 0.01, "standard_deviation": 0.0, "sites": 5}, "bonds_of_the_added_F": {"Sr": {"mean_number": 2.4, "mean_length_angstrom": 2.44}, "Ti": {"mean_number": 0.8, "mean_length_angstrom": 2.09}}, "formation_energy_in_hse06_ev": {"mean": -1.79, "standard_deviation": 0.24, "sites": 6}, "formation_energy_in_r2scan_ev": {"mean": -2.09, "standard_deviation": 0.22, "sites": 6}}, {"charge": "−1", "sites_where_it_is_the_lowest_of_the_charges_tried_somewhere_in_the_gap": 6, "sites_by_unpaired_electrons": {"0": 6}, "bonds_of_the_added_F": {"Sr": {"mean_number": 2.5, "mean_length_angstrom": 2.46}, "Ti": {"mean_number": 0.8, "mean_length_angstrom": 2.16}}, "formation_energy_in_hse06_ev": {"mean": -0.7, "standard_deviation": 0.25, "sites": 6}, "formation_energy_in_r2scan_ev": {"mean": -1.7, "standard_deviation": 0.2, "sites": 6}}], "film": {"cells": 6, "atoms_in_a_cell": {"O": 63, "Sr": 21, "Ti": 21}, "atoms_of_all_its_cells_by_number_of_bonds_in_r2scan": {"O": {"2": 2, "3": 56, "4": 251, "5": 65, "6": 4}, "Sr": {"4": 1, "5": 1, "6": 40, "7": 49, "8": 28, "9": 6, "11": 1}, "Ti": {"4": 16, "5": 76, "6": 34}}, "density_in_r2scan_rvv10_g_per_cm3": 4.22, "static_dielectric_constant_in_r2scan": 15.33, "electronic_dielectric_constant_in_r2scan": 3.77, "gap_in_hse06_ev": 4.81, "gap_in_r2scan_ev": 3.46, "cells_found_to_trap_one_hole_stably_with_nothing_added_in_hse06": "6 of 6", "level_of_that_hole_above_valence_edge_in_hse06_ev": {"mean": 0.97, "standard_deviation": 0.1, "sites": 6}, "cells_found_to_trap_one_electron_stably_with_nothing_added_in_hse06": "6 of 6", "level_of_that_electron_above_valence_edge_in_hse06_ev": {"mean": 4.03, "standard_deviation": 0.15, "sites": 6}}, "run_times": ["a batch of r²SCAN relaxations in our DFT code, 69 runs (105 to 106 atoms): 13 to 890 s each on 16 vCPUs (AMD EPYC).", "a batch of HSE06 relaxations in our DFT code, 25 runs (2 to 106 atoms): 12 to 841 s each on 16 vCPUs (AMD EPYC).", "a batch of HSE06 single points in our DFT code, 5 runs (106 atoms): 37 to 48 s each on 16 vCPUs (AMD EPYC)."]}